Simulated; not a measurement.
{"formula": "TeO2", "space_group": "C2/c", "property": "vacancy", "of": {"defect": "O vacancy", "charge": 0}, "method": {"name": "r²SCAN+rVV10 supercell, relaxed in a fixed cell", "program": "dft", "known_error": "In 25 pure metals the vacancy's energy was 0.3 eV from the measured one on average and up to 1.1 eV off, and O's in twelve oxides 0.8 eV and up to 1.9; no alloy or metallic compound was checked, and of magnetic compounds only two oxides, whose O vacancies were 0.3 and 0.9 eV too high."}, "notes": ["It is in a supercell of 72 atoms that repeats every 10.1 Å.", "In the compound the chemical potential of O is at most its element's, and wherever it is lower, the vacancy costs less by as much.", "Only the neutral defect was calculated, though in a crystal with a gap a charged one may cost less.", "The values leave out spin–orbit coupling.", "The remaining notes are on the crystal's structure and ground state.", "The gap in r²SCAN+rVV10 is typically 20 to 30% too narrow, by our tests."], "structure": {"cell": {"a": 7.236, "b": 4.925, "c": 5.256, "beta": 101}, "sites": [["Te", "4e", 0, 0.1785, 0.25], ["O", "8f", 0.1559, 0.0791, 0.6155]], "relaxed_in": "r²SCAN+rVV10", "starting_structure": "a calculated one from the Alexandria database"}, "values": {"formation_energy_with_its_atom_put_in_its_element_eV": 3.03, "the_same_with_no_atom_moved_eV": 3.52, "element_as": "O₂ molecules", "change_of_net_moment_muB": 0.0}, "ground_state": {"method": "r²SCAN+rVV10", "program": "dft", "energy_above_hull_meV_per_atom": 11, "magnetic_order": "none"}, "notes_on_the_results": {"notes": ["Relaxing moves the nearest atoms: 2 Te by between 0.29 Å inwards and 0.13 Å outwards.", "The crystal's gap in r²SCAN+rVV10 is 3.02 eV, and the vacancy leaves 2.0 electrons in it, about 0.6 eV above the valence band.", "A learned potential (PET-OMat) gave DFT its first guess, and found no other low minimum by pushing the atoms around this vacancy.", "The remaining notes are on the crystal's structure and ground state.", "The crystal lies 11 meV per atom above another structure of this formula, a measured one (COD 1530871) in space group P4_32_12, whose strongest bonds, judged by their lengths, form a three-dimensional network."]}, "run_times": {"this_property": ["The learned potential PET-OMat, relaxations of a supercell with a vacancy (71 atoms, 1 defect position): 1.7 min on 16 vCPUs (AMD EPYC).", "r²SCAN+rVV10 relaxation in a fixed cell, 2 runs (9 k-points): 37 s (72 atoms, 6 steps) and 47 s (71 atoms, 9 steps) on 16 vCPUs (AMD EPYC).", "r²SCAN+rVV10 single point, 4 runs (71 atoms): from 22 s (9 k-points) to 41 s (18 k-points) on 16 vCPUs (AMD EPYC), summing to 2.4 min.", "r²SCAN+rVV10 single point, 2 runs (6 atoms): 6 s (108 k-points) and 8 s (216 k-points) on 4 vCPUs (AMD EPYC).", "Together these used 89 vCPU-minutes.", "Its runs, timed or not, include those on the perfect crystal, but not any shared ones behind its element's energy."]}}